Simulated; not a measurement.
{"formula": "BaCuIn3", "space_group": "I4mm", "property": "optical response and colour of a metal", "method": {"name": "r²SCAN", "program": "dft", "known_error": "In our tests on 21 metals, its reflectance near 633 nm missed the measured one by 4 percentage points in the median, but by 19 to 28 in copper, TiN and AuAl₂, and in an earlier test by 38 in VN."}, "notes": ["The spectrum is that of independent particles, without local fields or spin–orbit coupling. The free electrons' damping isn't calculated, but taken as 0.1 eV. The transitions between bands are smeared by 0.1 eV, and their lifetimes, which would smooth peaks and dips, are left out.", "A reflectance is a flat surface's at normal incidence, and the colour is that of its mirror reflection in daylight. They and ε are means over polarisations. The film is free-standing and has that mean ε, and the sunlight is AM1.5G. The sphere is far smaller than the wavelength, and a value for a range is a mean over photon energy. The dip is the lowest clear local minimum from 390 to 750 nm, and its place is only rough.", "r²SCAN puts the filled d bands of Cu too high, so any transitions from them begin too low, in a true metal by some tenths of an eV.", "The lowest plasmon is taken as the first energy at which ε₁ rises through zero with an ε₂ under 2, or under 5 if that zero is sharp. The strongest peak of energy loss can lie far higher. Over 8 eV ε₁ often grazes zero, so the plasmon can be many eV wide, and another zero could have counted. Its energy hasn't been tested against measurement."], "values": {"unscreened_plasma_energy_of_free_electrons_eV": 5.35, "least_unscreened_plasma_energy_over_polarisations_eV": 4.82, "polarisation_of_plasmon_and_onset": "across c", "lowest_plasmon_eV": 10.73, "interband_onset_eV": null, "reflectance_percent": {"450 nm": 55, "550 nm": 52, "633 nm": 58, "650 nm": 59}, "permittivity_at_633_nm": {"ε1": -5.7, "ε2": 15}, "dip_in_reflectance": {"wavelength_nm": 540, "reflectance_percent": 52}, "interband_ε2": {"0.5 eV": 31, "0.75 eV": 23, "1 eV": 23, "1.25 eV": 23, "1.5 eV": 23, "2 eV": 15, "3 eV": 13, "5 eV": 4.8}, "plasmonic_quality_−ε1/ε2_at_633_nm": 0.37, "colour_CIELAB": {"L*": 78, "a*": 4, "b*": -1, "C*": 4}, "sunlight_absorbed_by_an_opaque_piece_percent": 38, "daylight_through_a_10_nm_film_percent": 28, "width_of_hyperbolic_range_eV": 0.0, "absorption_of_a_small_sphere_in_water_um2_per_um3": {"400 to 700 nm": 16, "700 to 1350 nm": 6.3}, "mean_interband_ε2_from_800_to_2500_nm": 24}, "structure": {"cell": {"a": 4.729, "c": 11.813}, "sites": [["Ba", "2a", 0, 0, 0], ["Cu", "2a", 0, 0, 0.375], ["In", "2a", 0, 0, 0.6002], ["In", "4b", 0, 0.5, 0.262]], "relaxed_in": "r²SCAN", "starting_structure": "a calculated one, made by putting other elements into a structure from the Materials Project or the Crystallography Open Database and relaxing it with the learned potential PET-OMat"}, "ground_state": {"method": "r²SCAN", "program": "dft", "energy_above_hull_meV_per_atom": 36, "magnetic_order": "none"}, "notes_on_the_results": {"notes": ["The free electrons' plasma energy is 5.35 eV (5.6 across c and 4.8 along c). The plasmon is given for light polarised across c, where the crystal conducts best. With the transitions between bands, the lowest plasmon lies at 10.73 eV, where that polarisation's ε₁ rises through zero and ε₂, with the free electrons' part, is 0.48.", "For light polarised across c, the ε₂ of the transitions between bands is already over 1 at 0.3 eV, the lowest energy that is looked at, so no onset is given. A clear window, in which it stays under 1 just above the plasmon, is looked for only where the plasmon lies under 5 eV.", "At 633 nm, by axis, ε is −10 + 16i across c and 3.4 + 14i along c. Depending on the polarisation, it reflects 65% across c and 44% along c, a contrast of 21 points.", "The absorption of a small sphere of it in water has no strong, clear peak between 0.5 and 5 eV, but rises to 108 μm² per μm³ by 5 eV. The sphere's plasmon needs ε₁ near −3.5 and a small ε₂.", "From 1.68 eV to 2.77 eV, ε₁ is negative for one polarisation and positive for another. But to count as hyperbolic it has to be larger in size than ε₂ in both, and no such range is 0.05 eV wide. Within that stretch it comes nearest at 1.88 eV, where ε is −12 + 19i across c and 3.4 + 13i along c."]}, "run_times": {"this_property": ["r²SCAN single point with independent-particle optics (5 atoms, 512 k-points, 77 bands, k·p interpolation between the k-points): 51 s on 4 vCPUs (AMD EPYC)."]}}